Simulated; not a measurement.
{"formula": "ScMn3Pt12", "space_group": "P4/mmm", "property": "electric field gradients and quadrupole couplings", "method": {"name": "r²SCAN", "program": "dft", "known_error": "These runs use the DFT code's usual PAW data, as the ground state did."}, "notes": ["The gradients are for atoms at rest. Vzz is the tensor's principal value of largest size. A coupling is the size of eQVzz/h, for the isotope's tabulated quadrupole moment Q (Stone, IAEA, INDC(NDS)-0833, 2021). A site's number counts its element's sites in the structure's order.", "Spin–orbit coupling is left out, which can move the gradients at and beside Pt. In our tests it moved some heavy elements' by next to nothing, and Bi's in Bi₂Se₃ by over half.", "The gradients are those of the magnetic state, whose order, uneven filling of the orbitals or slight distortion can give a site a gradient or an asymmetry that the structure's symmetry forbids. Where it makes a site's atoms differ, the largest is given. An NQR line leaves out the hyperfine field of that order, which would split it.", "The remaining notes are on the crystal's structure and ground state.", "r²SCAN can give a metal moments that are too large, or that the real one lacks, and can choose the wrong order."], "caution": "Some of these results are doubtful; see the notes after them.", "structure": {"cell": {"a": 3.928, "c": 15.709}, "sites": [["Sc", "1a", 0, 0, 0], ["Mn", "1b", 0, 0, 0.5], ["Mn", "2g", 0, 0, 0.2532], ["Pt", "1c", 0.5, 0.5, 0], ["Pt", "1d", 0.5, 0.5, 0.5], ["Pt", "2h", 0.5, 0.5, 0.252], ["Pt", "4i", 0, 0.5, 0.1282], ["Pt", "4i", 0, 0.5, 0.3763]], "relaxed_in": "r²SCAN", "starting_structure": "a guess, made by putting other elements into another crystal's structure, and relaxing or resizing it with learned potentials"}, "values": {"sites": {"Sc": {"Vzz_1e21_V_per_m2": -0.14, "asymmetry": 0.0, "isotope": "45Sc", "quadrupole_coupling_size_MHz": 0.761, "highest_NQR_line_MHz": 0.163}, "Mn1": {"Vzz_1e21_V_per_m2": -0.07, "asymmetry": 0.0, "isotope": "55Mn", "quadrupole_coupling_size_MHz": 0.589, "highest_NQR_line_MHz": 0.177}, "Mn2": {"Vzz_1e21_V_per_m2": 0.04, "asymmetry": 0.0, "isotope": "55Mn", "quadrupole_coupling_size_MHz": 0.32, "highest_NQR_line_MHz": 0.096}, "Pt1": {"Vzz_1e21_V_per_m2": -11.6, "asymmetry": 0.0, "Vzz_axis": "along c"}, "Pt2": {"Vzz_1e21_V_per_m2": -2.46, "asymmetry": 0.0, "Vzz_axis": "along c"}, "Pt3": {"Vzz_1e21_V_per_m2": -2.28, "asymmetry": 0.0, "Vzz_axis": "along c"}, "Pt4": {"Vzz_1e21_V_per_m2": -5.3, "asymmetry": 0.12, "Vzz_axis": "at right angles to c"}, "Pt5": {"Vzz_1e21_V_per_m2": -3.07, "asymmetry": 0.04, "Vzz_axis": "at right angles to c"}}}, "ground_state": {"method": "r²SCAN", "program": "dft", "energy_above_hull_meV_per_atom": 3, "magnetic_order": "ferromagnetic", "kind_of_order_is_decided_in_this_method": false}, "notes_on_the_results": {"notes": ["At Pt2, a coarser mesh of k-points changes the gradient by 5%.", "At Pt3, a coarser mesh of k-points changes the gradient by 6%.", "At Pt4, a coarser mesh of k-points changes the gradient by 6%.", "At Pt5, a coarser mesh of k-points changes the gradient by 8%.", "By Löwdin's projections in the DFT code, Pt1's d orbitals hold 8.98 electrons, and dxy + dx²−y² − (dxz + dyz)/2 − dz² is +0.07, with z along the axis of Vzz; Pt4's d orbitals hold 8.99 electrons, and dxy + dx²−y² − (dxz + dyz)/2 − dz² is +0.08, with z along the axis of Vzz; Pt5's d orbitals hold 9.01 electrons, and dxy + dx²−y² − (dxz + dyz)/2 − dz² is +0.09, with z along the axis of Vzz. These counts move charge from anions to cations, so they compare only between sites with like neighbours, and to about 0.03 electron. A positive imbalance makes Vzz more positive, but uneven p orbitals, which aren't counted, often outweigh it.", "The gradient at Pt1, Pt2, Pt3, Pt4 and Pt5 is what is left of large parts that cancel.", "At Sc, Mn1 and Mn2, a coarser mesh of k-points may change the gradient by up to a quarter, or by 0.04 × 10²¹ V/m² where it is small.", "We haven't compared a gradient at Pt1, Pt2, Pt3, Pt4 and Pt5 with measurement, so the known error doesn't cover it.", "The remaining notes are on the crystal's structure and ground state.", "The magnetic order is undecided, since the lowest states are too close to rank with confidence."]}, "run_times": {"this_property": ["r²SCAN single point with electric field gradients (16 atoms, 768 k-points, spin-polarised): 56 s on 16 vCPUs (AMD EPYC).", "r²SCAN single point with electric field gradients on a coarser k-mesh as a check (16 atoms, 392 k-points, spin-polarised): 3.3 min on 4 vCPUs (Intel Xeon).", "r²SCAN single point (16 atoms, 1,152 k-points, spin-polarised): 1.8 min on 16 vCPUs (AMD EPYC).", "Together these used 57 vCPU-minutes."]}}